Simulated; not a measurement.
{"formula": "Ga7Te10", "space_group": "R32", "property": "Seebeck coefficient against doping and temperature", "of": {"carriers": "electrons"}, "method": {"name": "Boltzmann equation at a constant relaxation time, on HSE06's bands without spin–orbit coupling, as our own script fitted them to its levels and r²SCAN's", "program": "The DFT code and BoltzTraP2 26.3.1", "known_error": "In our only tests with gaps over 1 eV in r²SCAN, on three oxides and TiCoSb, whose gaps reach 2.2 eV, it fell short of all 14 measured coefficients, typically by a third. Those tests were with spin–orbit coupling. Our checks add no k-points between the lines that a note describes, so a value can occasionally be off by several times what they show, above all where many bands cross near an edge, as in a supercell."}, "notes": ["Each mass is that of one parabolic band with as many electrons and the same conductivity or Seebeck coefficient.", "The values without an axis are for grains of all orientations side by side.", "While one sign of carrier conducts, the coefficient depends on how the relaxation time changes with energy, and not on its length. The second set of values has scattering in proportion to the density of states, which in doped crystals missed measurements by more, nearly always falling short, and sometimes had the wrong sign.", "The highest power factor is sought among the dopings of 10¹⁷ to 10²¹ per cm³ that give the coefficient the carriers' own sign, and leave the Fermi level within 0.5 eV of the gap.", "Doping only moves the Fermi level in the static crystal's bands, which is crude at 10²¹ per cm³. Phonon drag and polarons are left out, and whether the crystal can be so doped or so heated isn't calculated.", "The remaining notes are on the crystal's structure and ground state.", "Without spin–orbit coupling, a narrow gap in r²SCAN+rVV10 of a compound of Sb, Te, Hg or Tl can be too wide as well as too narrow."], "caution": "Some of these results are doubtful; see the notes after them.", "values": {"net_doping_per_cm3": [1e+18, 1e+19, 1e+20, 1e+21], "seebeck_coefficient_microvolt_per_K": {"300 K": [-612, -415, -227, -70], "600 K": [-694, -495, -298, -108], "900 K": [-726, -528, -330, -132]}, "seebeck_coefficient_with_scattering_by_density_of_states_microvolt_per_K": {"300 K": [-534, -336, -153, -58], "600 K": [-651, -454, -261, -107], "900 K": [-707, -510, -314, -134]}, "seebeck_coefficient_by_axis_microvolt_per_K": {"a": {"300 K": [-631, -434, -246, -80], "600 K": [-708, -510, -312, -117], "900 K": [-735, -538, -339, -138]}, "c": {"300 K": [-600, -403, -213, -60], "600 K": [-682, -483, -287, -100], "900 K": [-717, -519, -321, -126]}}, "conductivity_over_relaxation_time_1e18_per_ohm_m_s": {"300 K": [0.029, 0.29, 2.7, 18], "600 K": [0.02, 0.2, 1.9, 15], "900 K": [0.016, 0.16, 1.6, 13]}, "conductivity_over_relaxation_time_by_axis_1e18_per_ohm_m_s": {"a": {"300 K": [0.017, 0.17, 1.6, 13], "600 K": [0.014, 0.14, 1.3, 12], "900 K": [0.012, 0.12, 1.1, 10]}, "c": {"300 K": [0.053, 0.52, 4.8, 27], "600 K": [0.033, 0.33, 3.1, 23], "900 K": [0.025, 0.25, 2.4, 20]}}, "undoped_seebeck_coefficient_microvolt_per_K": {"900 K": -448}, "undoped_seebeck_coefficient_with_scattering_by_density_of_states_microvolt_per_K": {"900 K": -367}, "undoped_seebeck_coefficient_by_axis_microvolt_per_K": {"a": {"900 K": -378}, "c": {"900 K": -519}}, "undoped_conductivity_over_relaxation_time_1e18_per_ohm_m_s": {"900 K": 0.00065}, "undoped_conductivity_over_relaxation_time_by_axis_1e18_per_ohm_m_s": {"a": {"900 K": 0.0005}, "c": {"900 K": 0.00097}}, "undoped_carriers_of_each_sign_per_cm3": {"900 K": 2.9e+16}, "fermi_level_above_the_conduction_band_bottom_eV": {"300 K": [-0.12, -0.06, 0.0, 0.1], "600 K": [-0.31, -0.19, -0.07, 0.09], "900 K": [-0.51, -0.33, -0.15, 0.06]}, "conductivity_mass_in_electron_masses": {"300 K": [0.97, 0.98, 1.1, 1.6], "600 K": [1.4, 1.4, 1.5, 1.8], "900 K": [1.8, 1.8, 1.8, 2.1]}, "seebeck_mass_in_electron_masses": {"300 K": [2.5, 2.5, 2.6, 2.4], "600 K": [2.4, 2.4, 2.3, 2.0], "900 K": [2.0, 2.0, 2.0, 1.7]}, "highest_power_factor_over_relaxation_time_1e10_W_per_m_K2_s": {"300 K": 15, "600 K": 24, "900 K": 27}, "doping_at_that_power_factor_per_cm3": {"300 K": 2e+20, "600 K": 4e+20, "900 K": 5e+20}, "seebeck_coefficient_at_that_power_factor_microvolt_per_K": {"300 K": -164, "600 K": -183, "900 K": -192}, "gap_of_these_bands_eV": 1.58}, "structure": {"cell": {"a": 14.389, "c": 17.886}, "sites": [["Ga", "6c", 0, 0, 0.069], ["Ga", "18f", 0.0042, 0.4166, 0.7488], ["Ga", "18f", 0.0787, 0.1929, 0.2691], ["Te", "6c", 0, 0, 0.332], ["Te", "9d", 0.5872, 0, 0], ["Te", "9e", 0.1717, 0, 0.5], ["Te", "18f", 0.0316, 0.4665, 0.3954], ["Te", "18f", 0.0532, 0.8621, 0.1279]], "relaxed_in": "r²SCAN+rVV10", "starting_structure": "a measured one from the Crystallography Open Database"}, "ground_state": {"method": "r²SCAN+rVV10", "program": "dft", "energy_above_hull_meV_per_atom": 0, "magnetic_order": "none"}, "notes_on_the_results": {"notes": ["The bands are r²SCAN's, corrected by a fit to HSE06's own levels at 32 k-points. Near the edges the fit misses a point that is left out of it by about 3 meV, on average.", "The bands have a gap of 1.58 eV, against a gap of 1.17 eV in r²SCAN.", "Within 0.3 eV of their bottom, the conduction bands have minima at the zone-boundary point k = (0.5, 0, 0.5) (3 valleys), at a point near k = (0, 0.53, 0.31) (6 valleys, 0.04 eV higher) and at the zone-boundary point k = (0.5, 0, 0.5) (3 valleys, 0.25 eV higher). Here k is in the reciprocal axes of the conventional cell. Valleys with a barrier of under 15 meV between them count as one. Where two bands cross, the interpolation can make the crossing look like a valley.", "These bands leave out spin–orbit coupling, which in so large a cell could need more than the 108 GiB of memory that we gave a run. It would change the coefficient wherever it splits or moves a band's edge. In the DFT code's r²SCAN, the bands have a gap of 1.06 eV with it, and a gap of 1.17 eV without.", "The sums count the calculated bands' states within 1.2 eV of the band edges, with BoltzTraP2's limit on the Fermi function's argument (fd._FD_XMAX) set to 60. For the second set, our script finds the mean squared velocity at each energy in bins of 0.005 meV, on up to eight randomly shifted k-meshes.", "BoltzTraP2 interpolated the bands from 361 k-points that symmetry leaves distinct, and misses further points near the edges by about 1 meV. The crystal's lattice planes lie up to 10.2 Å apart, so each k-point near a band edge was put on a line of 12 across the zone, at right angles to those planes. As a check, the sums were repeated with lines of half as many, with other random shifts. That changes the given tables of Seebeck coefficients and conductivities by 1% or less, with a coefficient's size taken as at least 86 μV/K and at most 500.", "The undoped values hang on the gap, and the coefficient above all on the assumption that electrons and holes have the same relaxation time. At 900 K they hold only for a perfect crystal, since a real one's defects can outnumber so few carriers. At 300 and 600 K so few carriers cross the gap that they aren't given."]}, "run_times": {"this_property": ["r²SCAN single point, 2 runs (34 atoms): 15 s (3×3×3 k-mesh) and 32 s (54 k-points) on 16 vCPUs (AMD EPYC).", "r²SCAN single point with band energies, 6 runs (34 atoms, 3×3×3 k-mesh): from 40 s (bands at 15 k-points) to 4.4 min (bands at 63 k-points) on 16 vCPUs, summing to 13 min.", "r²SCAN single point with band energies, 6 runs (34 atoms, 3×3×3 k-mesh): from 18 s (bands at 2 k-points) to 86 s (bands at 58 k-points) on 16 vCPUs (AMD EPYC), summing to 5.8 min.", "Gaussian-process model of a hybrid's correction to the bands, 3 runs: 1 to 2 s each on 4 vCPUs (Intel Xeon), summing to 4 s.", "HSE06 single point with band energies, 5 runs (34 atoms, 4 k-points, bands at 6 k-points, light settings): 77 to 84 s each on 32 vCPUs (AMD EPYC), summing to 6.6 min.", "BoltzTraP2, band interpolation and Boltzmann transport, 2 runs (34 atoms, 21 bands): 12 s (361 irreducible k-points) and 13 s (339 irreducible k-points) on 4 vCPUs (AMD EPYC).", "BoltzTraP2, band interpolation and search for valleys (34 atoms, 21 bands, 177 irreducible k-points): 2 s on 4 vCPUs (AMD EPYC).", "Together these used 8.8 vCPU-hours."]}}